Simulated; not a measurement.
{"formula": "BaYIn", "space_group": "P4/nmm", "property": "electric field gradients and quadrupole couplings", "method": {"name": "r²SCAN", "program": "dft", "known_error": "In our tests on 74 crystals, 83 quadrupole couplings of various elements lay typically 10% from the measured ones, and within 25% four times in five, though small ones can be far off."}, "notes": ["The gradients are for atoms at rest. Vzz is the tensor's principal value of largest size. A coupling is the size of eQVzz/h, for the isotope's tabulated quadrupole moment Q (Stone, IAEA, INDC(NDS)-0833, 2021).", "Spin–orbit coupling is left out, which can move the gradients at and beside In. In our tests it moved some heavy elements' by next to nothing, and Bi's in Bi₂Se₃ by over half."], "caution": "Some of these results are doubtful; see the notes after them.", "structure": {"origin_choice": 2, "cell": {"a": 5.347, "c": 8.146}, "sites": [["Ba", "2c", 0.25, 0.25, 0.3617], ["Y", "2a", 0.75, 0.25, 0], ["In", "2c", 0.25, 0.25, 0.7946]], "relaxed_in": "r²SCAN", "starting_structure": "a calculated one from the Alexandria database"}, "values": {"sites": {"Ba": {"Vzz_1e21_V_per_m2": 1.4, "asymmetry": 0.0, "isotope": "137Ba", "quadrupole_coupling_size_MHz": 7.96, "highest_NQR_line_MHz": 3.98}, "Y": {"Vzz_1e21_V_per_m2": 3.82, "asymmetry": 0.0}, "In": {"Vzz_1e21_V_per_m2": 9.0, "asymmetry": 0.0, "Vzz_axis": "along c (towards a neighbouring Ba)", "isotope": "115In", "quadrupole_coupling_size_MHz": 168, "highest_NQR_line_MHz": 28.0}}}, "ground_state": {"method": "r²SCAN", "program": "dft", "energy_above_hull_meV_per_atom": 10, "magnetic_order": "none"}, "notes_on_the_results": {"notes": ["By Löwdin's projections, In's p orbital along the axis of Vzz holds 0.88 electrons, and the two across it 0.99 each on average. These counts move charge from anions to cations, so they compare only between sites with like neighbours, and to about 0.03 electron. In our tests an imbalance of under 0.2 electron followed the gradient poorly.", "At Ba and Y, a coarser mesh of k-points may change the gradient by up to a quarter, or by 0.04 × 10²¹ V/m² where it is small."]}, "run_times": {"this_property": ["r²SCAN single point with electric field gradients (6 atoms, 1,690 k-points): 9 s on 16 vCPUs (AMD EPYC).", "r²SCAN single point with electric field gradients (6 atoms, 810 k-points): 17 s on 4 vCPUs (AMD EPYC).", "r²SCAN single point (6 atoms, 384 k-points): 15 s on 4 vCPUs (AMD EPYC).", "Together these used 4.5 vCPU-minutes."]}}